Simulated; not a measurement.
{"formula": "Cs2PtCl4", "space_group": "P4/mmm", "property": "band gap", "method": {"name": "HSE06, without phonons or spin–orbit coupling, but for the values that name the coupling", "program": "dft", "known_error": "We have no test on such crystals, and in our tests on nine compounds of Pd, Pt or Ir without moments, none an oxide, fluoride or chloride, HSE06 missed the measured gap by 0.3 eV on average, either way."}, "notes": ["If this gap lies between the filled and the empty d levels of Pt, excitations within that shell can absorb light far below it.", "The change that spin–orbit coupling makes to the gap is from HSE06 made self-consistent with it."], "values": {"band_gap_eV": 3.61, "gap_type": "direct", "valence_top_at": "M", "conduction_bottom_at": "M", "least_direct_gap_eV": 3.61, "band_gap_with_spin_orbit_eV": 3.32, "least_direct_gap_with_spin_orbit_eV": 3.32}, "structure": {"cell": {"a": 7.274, "c": 4.703}, "sites": [["Cs", "2e", 0, 0.5, 0.5], ["Pt", "1a", 0, 0, 0], ["Cl", "4j", 0.2251, 0.2251, 0]], "relaxed_in": "r²SCAN+rVV10", "starting_structure": "a calculated one from the Materials Project"}, "ground_state": {"method": "r²SCAN+rVV10", "program": "dft", "energy_above_hull_meV_per_atom": 45, "band_gap_eV": 2.35, "band_gap_with_spin_orbit_eV": 2.05, "magnetic_order": "none"}, "notes_on_the_results": {"notes": ["The remaining notes are on the crystal's structure and ground state.", "The crystal's relaxation began in space group Cmcm with 14 atoms in the primitive cell, and ended within 0.03 Å of the higher symmetry of space group P4/mmm."]}, "run_times": {"this_property": ["HSE06 single point with band energies (7 atoms, 54 k-points, bands at 4 k-points): 15 s on 16 vCPUs (AMD EPYC).", "HSE06 single point (7 atoms, 16 k-points): 7 s on 16 vCPUs (AMD EPYC).", "HSE06+SOC single point (7 atoms, 16 k-points): 32 s on 16 vCPUs (AMD EPYC).", "Together these used 14 vCPU-minutes."]}}